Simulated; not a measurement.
{"formula": "Ti5RuRh4", "space_group": "P4/mmm", "property": "orbital make-up of the electronic states", "method": {"name": "r²SCAN, with Löwdin's projections of the states", "program": "our DFT code", "known_error": "In our tests on 61 crystals, our DFT code and VASP agreed within 0.05 eV on a centre and 1 point on a share nine times in ten, but another choice of orbitals often changes a share by 10 to 60% of itself, and typically moves a centre by 0.1 eV, or by 0.3 for an early metal's d and 0.7 for a metal's p."}, "notes": ["Our DFT code projects the states on free atoms' orbitals, made orthogonal by Löwdin's method, and our own script averages over energy, so counts and shares are approximate.", "A shell's centre is the mean energy of the middle 80% of its filled states, over all its element's atoms, and its marks are the means around their 10% and 90% points. Its count includes its share of the bonds, so a formally empty shell has one too.", "Energies are from the Fermi level, and states are counted down to −12 eV, or −17 for Ti 3d. A shell may have gaps between its marks, so its centre is a mean and needn't be a level. Weight in a distant band can pull a mark far out, and the centre too.", "Densities of states are of both spins, and are converged to about 5%, except beside narrow peaks and in dips. Those at the Fermi level are averaged over about 0.1 eV, so beside a steep edge they take in its tail.", "The rest of the states lies in shells that aren't named, such as most elements' outer s, or in no orbital, as between the atoms. Most metals' empty p shells aren't projected on, so their neighbours' counts and shares take in part of that weight."], "values": {"filled_shells": {"Ti 3d": {"electrons_per_atom": 2.8, "centre_eV": -2.91, "lower_mark_eV": -5.0, "upper_mark_eV": -0.4}, "Ru 4d": {"electrons_per_atom": 7.4, "centre_eV": -3.32, "lower_mark_eV": -4.9, "upper_mark_eV": -1.9}, "Rh 4d": {"electrons_per_atom": 8.3, "centre_eV": -3.67, "lower_mark_eV": -5.1, "upper_mark_eV": -1.9}}, "states_at_the_fermi_level_per_eV_per_atom": 0.98, "mean_states_per_eV_per_atom_in_ranges_from_the_fermi_level": {"−1.5 to 0 eV": 0.43, "−0.3 to 0 eV": 0.83, "0 to 0.3 eV": 1.43, "0 to 1.5 eV": 1.77}, "shares_at_the_fermi_level_percent": {"Ti 3d": 58, "Rh 4d": 30, "Ru 4d": 3, "the rest": 9}, "states_at_the_fermi_level_per_eV_per_atom_of_its_element": {"Ti 3d": 1.13, "Ru 4d": 0.3, "Rh 4d": 0.73}}, "structure": {"cell": {"a": 3.125, "c": 15.018}, "sites": [["Ti", "1a", 0, 0, 0], ["Ti", "2g", 0, 0, 0.1993], ["Ti", "2g", 0, 0, 0.4007], ["Ru", "1d", 0.5, 0.5, 0.5], ["Rh", "2h", 0.5, 0.5, 0.0999], ["Rh", "2h", 0.5, 0.5, 0.2987]], "relaxed_in": "r²SCAN", "starting_structure": "a calculated one from the Alexandria database"}, "ground_state": {"method": "r²SCAN", "program": "our DFT code", "energy_above_hull_meV_per_atom": 33, "magnetic_order": "none"}, "notes_on_the_results": {"notes": ["Within 1.5 eV of the Fermi level the density of states, per eV and atom and averaged over about 0.1 eV, is highest (2.08) at +0.95 eV. It stays above half of that from +0.03 to +1.48 eV. Within 1.5 eV of the Fermi level it is lowest (0.24) at −0.80 eV."]}, "run_times": {"this_property": ["Our DFT code, r²SCAN single point with density of states (10 atoms, 363 k-points, 2,205-point k-mesh for the density of states): 16 s on 16 vCPUs (AMD EPYC)."]}}